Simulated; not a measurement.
{"step": "Ti(C6H6)2* → Ti(cyclo[CCHCHCHCHCH])(C6H6)* + H*", "abbreviations": {"C6H6": "benzene, C6H6"}, "face": "C54-TiSi₂(131)", "about": "Part of a network of reactions for the thermal atomic layer deposition of TiSi2 on itself. The slab was cut from the crystal at rev-vdW-DF2's lattice (a = 4.805, b = 8.267, c = 8.541 Å), and is 7.5 Å thick, with its lowest 50% of atoms held and Si and Ti outermost. In rev-vdW-DF2 its surface energy is 10% above that of the lowest face that was tried, (111), at chemical potentials midway between those of the film's equilibria with its two neighbouring solids. In rev-vdW-DF2's tests of this slab with Cl, CO and an adatom, a finer k-mesh than the energies' moved an energy of adsorption by up to 0.01 eV (0.8%), a wider cell (where the site was the same) by 0.008 eV (0.5%), and more held layers by 0.01 eV (0.7%), where the percentages are of those energies' mean size. By rev-vdW-DF2's static energies this ending would take up more Si even at the film's Si-poor limit, so a lone fragment here binds to a face that would probably be partly covered. The film is taken to be this form of the crystal, though it may grow in another, or be amorphous.", "method": "Plane-wave PAW DFT in our DFT code. rev-vdW-DF2 made the structures and vibrations, from starts that learned potentials proposed, and r²SCAN+rVV10, optB88-vdW and RPBE are single points on those structures. optB88-vdW is close kin to rev-vdW-DF2, so their agreement shows little, and RPBE has no dispersion, so it binds large fragments too weakly. A star marks what is adsorbed. Each fragment is alone in its cell on a clean face, where a film that grows is crowded and rough. Energies are electronic, with no zero-point energy unless they say so. The slab is Ti40Si80, with its lowest 60 atoms held, in a cell of 1.84 nm² by 27.5 Å, with a dipole correction. Its k-mesh is 2×2 shifted for structures and 3×3 for energies, which are extrapolated from a Gaussian smearing of 0.2 eV. Each energy had a search for lower electronic states. rev-vdW-DF2's also tested for a magnet, and the other methods have spin only where it found one. Wavenumbers are with the slab held still, so by the reduced mass the stretch of a bond to one of its atoms is too low, by up to about half where that atom is much the lighter. Reactants and products are each at their lowest found, and apart, from runs that aren't among those timed here. For a metal complex that any cycle doses, a whole silane, H2, O2, O3 and N2O, that is only among the forms in which it lands from the gas. Free molecules and solids were relaxed in rev-vdW-DF2 too, in cells and meshes of their own, and each method has one cutoff for them and the slab. Atoms count as bonded within 1.22 times the sum of their covalent radii plus 0.1 Å, and hollows of different stacking aren't told apart.", "search": "The learned potential PET-MAD began 18 scans and 40 guesses with the bonds half made, and refined the lowest, which it also tried at 24 other places. Another learned potential climbed from 32 copies of the lowest tops. DFT tried 3 of the lowest paths, and a lower one may exist. Moves between sites and conformers are taken to be faster than the step. One calculator jumped between all these structures, which is the likely cause of any warning on its trajectory's energy.", "known_errors": ["Against 15 barriers of small molecules on Ru, Rh, Ir and NiAl, derived from measurements (three are those of functionals that match molecular beams, one of them RPBE), the mean absolute error was 0.41 eV (46% of the mean size) in rev-vdW-DF2, 0.50 (55%) in r²SCAN+rVV10, 0.35 (39%) in optB88-vdW and 0.16 (18%) in RPBE. On average rev-vdW-DF2 put the 7 from the gas 0.56 eV (77%) too low, the 5 splittings on the surface 0.29 eV (31%) too low and the 3 recombinations 0.28 eV (22%) too high. In rev-vdW-DF2, 29 differences between them of over 0.2 eV (0.87 on average) were 58% off, and 86% had the right sign. So rev-vdW-DF2 missed our pass mark (0.2 eV and 25%, with differences under 50% off and 85% right in sign). RPBE met it. Trends between faces are barely tested. No measured case had a halogen, a precursor or a large ligand, or was on Mo or a silicide.", "In all 26 whole reactions that were checked against tabulated enthalpies (of metal halides, carbonyls and RuO₄), all four methods put the way from the gaseous precursor to the film too far uphill, by a mean 1.6 to 1.9 eV a molecule (47% to 57% of the mean size). Their spread doesn't show this error, and how it's shared among the steps is unknown.", "A random 162 steps were searched again on PET-MAD alone, about three times as hard and from another seed. In rev-vdW-DF2 its top was over 0.1 eV lower (about 14% of a typical barrier) in 24, and that much higher in 11. Only 10 of the lower ones were converged saddles that lead to the products, and those were at most 0.5 eV lower.", "As a test of the program alone, VASP made r²SCAN+rVV10 single points on the same structures for 1099 steps of smaller fragments without spin. Its barriers differed from our DFT code's by a mean 0.004 eV (0.6% of their mean size), and by at most 0.03."], "outcome": "The top is a saddle that was converged on DFT's forces, with a negative curvature along its mode. DFT relaxations from its two sides gave the structures before and after it. Those could stop at 0.05 eV/Å, so either may be a shelf and no true minimum.", "top_above_the_reactants_eV": {"rev-vdW-DF2": 0.54, "r²SCAN+rVV10": 0.6, "optB88-vdW": 0.59, "RPBE": 1.11, "range": "0.57 eV, 80% of their mean size (0.06 eV without RPBE)"}, "top_above_the_free_molecule_eV": {"rev-vdW-DF2": -0.87, "r²SCAN+rVV10": -0.88, "optB88-vdW": -0.9, "RPBE": 0.91, "range": "1.81 eV, 203% of their mean size (0.03 eV without RPBE)", "signs": "differ, but only by RPBE's"}, "reaction_energy_eV": {"rev-vdW-DF2": -1.54, "r²SCAN+rVV10": -1.58, "optB88-vdW": -1.58, "RPBE": -0.92, "range": "0.66 eV, 47% of their mean size (0.04 eV without RPBE)", "signs": "agree"}, "rates": {"about": "By transition-state theory, at kT/h over the highest in free energy of the top and the two sides, with no tunnelling, diffusion or count of equivalent paths. Where two fragments meet, a constant is per site, and is to be multiplied by both coverages. The adsorbate's atoms vibrate harmonically on a rigid slab, with imaginary modes and those under 50 cm⁻¹ raised to that, which understates the entropy of what is loosely bound.", "°C": [200, 300, 400], "forward": {"rev-vdW-DF2_zero_point_change_to_the_top_eV": -0.15, "rev-vdW-DF2_prefactor_over_the_top_at_300_°C_per_s": "1.9e+11", "log10_rate_constant_per_s": {"rev-vdW-DF2": [7.1, 7.8, 8.4], "r²SCAN+rVV10": [6.5, 7.3, 7.9], "optB88-vdW": [6.6, 7.4, 8.0], "RPBE": [1.1, 2.9, 4.1], "range": [6.0, 4.9, 4.3], "range_without_RPBE": [0.6, 0.5, 0.5]}}, "backward": {"rev-vdW-DF2_zero_point_change_to_the_top_eV": -0.04, "rev-vdW-DF2_prefactor_over_the_top_at_300_°C_per_s": "8.3e+11", "log10_rate_constant_per_s": {"rev-vdW-DF2": [-9.9, -6.1, -3.4], "r²SCAN+rVV10": [-10.9, -6.9, -4.1], "optB88-vdW": [-10.8, -6.8, -4.0], "RPBE": [-9.3, -5.6, -3.0], "range": [1.6, 1.3, 1.1], "range_without_RPBE": [1.0, 0.8, 0.7]}}, "from_the_gas": {"about": "Of an ideal gas that is trapped at every collision, and then either leaves or takes this step, on 15 sites a nm².", "collisions_per_site_and_s_at_10_Pa": [5700.0, 5100.0, 4700.0], "log10_chance_per_collision": {"rev-vdW-DF2": [0.0, 0.0, 0.0], "r²SCAN+rVV10": [0.0, 0.0, 0.0], "optB88-vdW": [0.0, 0.0, 0.0], "RPBE": [-14.2, -12.6, -11.5], "range": [14.2, 12.6, 11.5], "range_without_RPBE": [0.0, 0.0, 0.0]}}}, "in_rev-vdW-DF2": {"apart": {"Ti(C6H6)2*": "C to 1 Ti (×2)", "Ti(cyclo[CCHCHCHCHCH])(C6H6)*": "Ti to 3 Si and 2 Ti; C to 1 Ti (×3); H to 1 Ti", "H*": "H to 2 Ti"}, "along_the_path": {"before": {"eV_against_the_top_on_the_structures_mesh": -0.48, "parting_C2–H3_Å": 1.13, "bonded": "C to 1 Ti (×2); H to 1 Ti (×2)"}, "top": {"eV_against_the_top_on_the_structures_mesh": 0.0, "parting_C2–H3_Å": 1.69, "bonded": "C to 1 Ti (×2); H to 1 Si and 1 Ti; H to 1 Ti"}, "after": {"eV_against_the_top_on_the_structures_mesh": -0.09, "parting_C2–H3_Å": 2.41, "bonded": "C to 1 Ti (×2); H to 1 Si and 1 Ti; H to 1 Ti"}}, "at_the_top": {"bonds_to_the_slab_Å": {"C2–Ti(s)": [2.17], "H3–Si(s)": [1.76], "H3–Ti(s)": [1.82], "C14–Ti(s)": [2.56], "H15–Ti(s)": [1.96]}, "own_bonds_Å": {"Ti1–C2": 2.27, "Ti1–C4": 2.34, "C2–C4": 1.43, "Ti1–C6": 2.35, "C4–C6": 1.41, "Ti1–C8": 2.33, "C6–C8": 1.41, "Ti1–C10": 2.35, "C8–C10": 1.42, "Ti1–C12": 2.31, "C2–C12": 1.44, "C10–C12": 1.41, "Ti1–C14": 2.33, "Ti1–C16": 2.28, "C14–C16": 1.44, "Ti1–C18": 2.34, "C16–C18": 1.42, "Ti1–C20": 2.33, "C18–C20": 1.42, "Ti1–C22": 2.31, "C20–C22": 1.42, "Ti1–C24": 2.33, "C14–C24": 1.43, "C22–C24": 1.41}, "bader_charge_e": -0.55, "bader_charges_e": {"Ti1": 1.4, "C2": -0.47, "C4": -0.14, "C6": -0.12, "C8": -0.12, "C10": -0.11, "C12": -0.14, "C14": -0.3, "C16": -0.16, "C18": -0.11, "C20": -0.12, "C22": -0.14, "C24": -0.14}, "work_function_eV": {"clean": 4.37, "with_it": 3.61}, "d_band_centre_of_the_bonded_atoms_when_clean_eV": 0.95, "largest_move_of_a_slab_atom_Å": 0.2, "wavenumbers_cm-1": "494i 41 61 65 106 125 132 137 171 216 259 278 298 342 361 394 396 415 431 480 572 590 597 601 611 646 699 731 756 761 811 830 841 852 875 894 905 915 938 958 971 985 991 998 1033 1051 1101 1119 1130 1143 1152 1253 1273 1326 1353 1375 1377 1388 1404 1405 1436 1444 1461 1468 2451 3038 3066 3070 3089 3096 3098 3102 3109 3117 3122", "structure_Å": "Ti1 0.00 0.00 3.05; C2 0.78 1.91 2.11; H3 1.36 2.94 0.90; C4 -0.49 2.25 2.65; H5 -1.28 2.62 1.99; C6 -0.83 1.99 4.00; H7 -1.84 2.19 4.36; C8 0.15 1.45 4.86; H9 -0.08 1.25 5.90; C10 1.47 1.24 4.38; H11 2.23 0.85 5.06; C12 1.79 1.46 3.02; H13 2.80 1.26 2.67; C14 0.11 -2.16 2.18; H15 0.28 -1.86 1.09; C16 1.23 -1.91 3.03; H17 2.25 -2.04 2.66; C18 0.98 -1.64 4.40; H19 1.81 -1.52 5.09; C20 -0.34 -1.42 4.86; H21 -0.51 -1.15 5.90; C22 -1.46 -1.53 3.98; H23 -2.47 -1.39 4.34; C24 -1.22 -1.94 2.65; H25 -2.07 -2.06 1.97; Ti(s) 1.15 1.34 0.05; Si(s) 2.04 3.66 -0.55; Ti(s) 0.46 -3.50 0.02"}}, "notes": ["Ti(C6H6)2* is taken as it lands from the gas, with no full bond from its Ti to the slab. A form with one may be much lower, and may be the one in which it lands on another face.", "Whatever has over nine atoms other than H is in a wider cell than the rest. Each energy is taken against its own cell's clean slab."], "run_times": ["a search for a fragment's poses with the learned potential PET-MAD (145 atoms): 1,911 s on 16 vCPUs (Intel Xeon).", "a search for a step's saddles with the learned potential PET-MAD (145 atoms): 1,282 s on 16 vCPUs (Intel Xeon).", "rev-vdW-DF2 search for a saddle and its ends in our DFT code, with the learned potential PET-MAD choosing the steps (145 atoms): 3,432 s on 16 vCPUs (Intel Xeon).", "rev-vdW-DF2 relaxation of a slab in our DFT code (120 atoms): 102 s on 16 vCPUs (AMD EPYC).", "rev-vdW-DF2 single point on a slab in our DFT code, with a search for lower electronic states, 3 runs (120 to 145 atoms): 76 to 1,250 s each on 16 vCPUs (AMD EPYC, Intel Xeon).", "r²SCAN+rVV10 single point on a slab in our DFT code, with a search for lower electronic states, 2 runs (120 to 145 atoms): 217 to 409 s each on 16 vCPUs (AMD EPYC, Intel Xeon).", "optB88-vdW single point on a slab in our DFT code, with a search for lower electronic states, 2 runs (120 to 145 atoms): 125 to 137 s each on 16 vCPUs (AMD EPYC).", "RPBE single point on a slab in our DFT code, with a search for lower electronic states, 2 runs (120 to 145 atoms): 118 to 221 s each on 16 vCPUs (AMD EPYC, Intel Xeon).", "searches for saddles and their ends with a learned potential, and not DFT (145 atoms): 19 s on one shared H100.", "rev-vdW-DF2 force constants of an adsorbate by finite differences in our DFT code, 5 runs (145 atoms): 785 to 1,555 s each on 16 vCPUs (AMD EPYC, Intel Xeon)."]}